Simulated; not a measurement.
{"formula": "AgCN4H4", "space_group": "P-1", "property": "Seebeck coefficient against doping and temperature", "of": {"carriers": "holes"}, "method": {"name": "Boltzmann equation at a constant relaxation time, on HSE06's bands with spin–orbit coupling, as our own script fitted them to its levels and r²SCAN's", "program": "The DFT code and BoltzTraP2 26.3.1", "known_error": "In our only tests with gaps over 1 eV in r²SCAN, on three oxides and TiCoSb, whose gaps reach 2.2 eV, it fell short of all 14 measured coefficients, typically by a third."}, "notes": ["BoltzTraP2 interpolated the bands from 386 k-points that symmetry leaves distinct, and misses further points near the edges by about 1 meV.", "Each mass is that of one parabolic band with as many holes and the same conductivity or Seebeck coefficient.", "The values without an axis are for grains of all orientations side by side. In so low a symmetry the axes are the conductivity's principal ones, which are found anew at each doping and temperature.", "While one sign of carrier conducts, the coefficient depends on how the relaxation time changes with energy, and not on its length. The second set of values has scattering in proportion to the density of states, which in doped crystals missed measurements by more, nearly always falling short, and sometimes had the wrong sign.", "The highest power factor is sought among the dopings of 10¹⁷ to 10²¹ per cm³ that give the coefficient the carriers' own sign, and leave the Fermi level within 0.5 eV of the gap.", "Doping only moves the Fermi level in the static crystal's bands, which is crude at 10²¹ per cm³. Phonon drag and polarons are left out, and whether the crystal can be so doped or so heated isn't calculated.", "The remaining notes are on the crystal's structure and ground state.", "r²SCAN makes azides too stable beside N₂. So an azide can seem stable though the real one would release energy by giving off N₂.", "The gap in r²SCAN+rVV10 is typically 20 to 30% too narrow, by our tests."], "caution": "The crystal's structure or ground state is in some doubt; see the notes after the results.", "values": {"net_doping_per_cm3": [1e+18, 1e+19, 1e+20, 1e+21], "seebeck_coefficient_microvolt_per_K": {"300 K": [590, 392, 199, 53], "600 K": [668, 470, 273, 97], "900 K": [714, 516, 319, 134]}, "seebeck_coefficient_with_scattering_by_density_of_states_microvolt_per_K": {"300 K": [555, 357, 166, 23], "600 K": [626, 427, 231, 52], "900 K": [666, 468, 271, 81]}, "seebeck_coefficient_by_axis_microvolt_per_K": {"best conducting": {"300 K": [588, 390, 197, 54], "600 K": [666, 468, 272, 95], "900 K": [710, 512, 315, 127]}, "second": {"300 K": [588, 391, 197, 48], "600 K": [665, 466, 270, 96], "900 K": [714, 516, 319, 139]}, "third": {"300 K": [622, 423, 227, 65], "600 K": [702, 504, 306, 123], "900 K": [753, 555, 357, 167]}}, "conductivity_over_relaxation_time_1e18_per_ohm_m_s": {"300 K": [0.022, 0.22, 2.2, 18], "600 K": [0.02, 0.2, 1.9, 16], "900 K": [0.017, 0.17, 1.6, 14]}, "conductivity_over_relaxation_time_by_axis_1e18_per_ohm_m_s": {"best conducting": {"300 K": [0.041, 0.41, 4.0, 33], "600 K": [0.036, 0.36, 3.6, 30], "900 K": [0.031, 0.3, 3.0, 25]}, "second": {"300 K": [0.022, 0.22, 2.2, 17], "600 K": [0.02, 0.19, 1.9, 15], "900 K": [0.016, 0.16, 1.6, 13]}, "third": {"300 K": [0.003, 0.03, 0.32, 3.8], "600 K": [0.0034, 0.035, 0.35, 3.6], "900 K": [0.0035, 0.035, 0.35, 3.3]}}, "fermi_level_below_the_valence_band_top_eV": {"300 K": [-0.12, -0.06, 0.01, 0.16], "600 K": [-0.29, -0.17, -0.04, 0.14], "900 K": [-0.48, -0.3, -0.12, 0.11]}, "conductivity_mass_in_electron_masses": {"300 K": [1.3, 1.3, 1.3, 1.5], "600 K": [1.4, 1.4, 1.4, 1.7], "900 K": [1.7, 1.7, 1.7, 2.0]}, "seebeck_mass_in_electron_masses": {"300 K": [2.1, 2.1, 2.0, 1.8], "600 K": [1.9, 1.9, 1.9, 1.7], "900 K": [1.8, 1.8, 1.8, 1.7]}, "highest_power_factor_over_relaxation_time_1e10_W_per_m_K2_s": {"300 K": 9.1, "600 K": 19, "900 K": 27}, "doping_at_that_power_factor_per_cm3": {"300 K": 2e+20, "600 K": 4e+20, "900 K": 6e+20}, "seebeck_coefficient_at_that_power_factor_microvolt_per_K": {"300 K": 154, "600 K": 165, "900 K": 174}, "gap_of_these_bands_eV": 4.08}, "structure": {"cell": {"a": 5.626, "b": 5.937, "c": 6.31, "alpha": 67.57, "beta": 73.72, "gamma": 86.89}, "sites": [["Ag", "2i", 0.0712, 0.0669, 0.2413], ["C", "2i", 0.3853, 0.5728, -0.0003], ["N", "2i", 0.1774, 0.4392, 0.2069], ["N", "2i", 0.2057, 0.1759, 0.7732], ["N", "2i", 0.3639, 0.788, 0.4105], ["N", "2i", 0.4222, 0.1913, 0.679], ["H", "2i", 0.0248, 0.5406, 0.2036], ["H", "2i", 0.2163, 0.4263, 0.3593], ["H", "2i", 0.3322, 0.6063, 0.8366], ["H", "2i", 0.4268, 0.7516, -0.0008]], "relaxed_in": "r²SCAN+rVV10", "starting_structure": "a measured one from the Crystallography Open Database"}, "ground_state": {"method": "r²SCAN+rVV10", "program": "dft", "energy_above_hull_meV_per_atom": 302, "magnetic_order": "none"}, "notes_on_the_results": {"notes": ["The bands are r²SCAN's, corrected by a fit to HSE06's own levels at 46 k-points. Near the edges the fit misses a point that is left out of it by about 2 meV, on average.", "The bands have a gap of 4.08 eV, against a gap of 3.08 eV in r²SCAN with spin–orbit coupling.", "Within 0.3 eV of their top, the valence bands have maxima at the zone-boundary point k = (0.5, 0.5, 0.5) (one valley). Here k is in the reciprocal axes of the conventional cell. Valleys with a barrier of under 15 meV between them count as one.", "The remaining notes are on the crystal's structure and ground state.", "Its volume ends 10% smaller than in the measured structure from which it began."]}, "run_times": {"this_property": ["r²SCAN single point (20 atoms, 48 k-points): 11 s on 4 vCPUs (AMD EPYC).", "r²SCAN single point (20 atoms, 240 k-points): 11 s on 16 vCPUs (AMD EPYC).", "r²SCAN single point with band energies, 2 runs (20 atoms, 48 k-points): 6 s (bands at 29 k-points) and 16 s (bands at 150 k-points) on 16 vCPUs.", "r²SCAN+SOC single point with band energies, 6 runs (20 atoms, 48 k-points): from 10 s (bands at 8 k-points) to 27 s (bands at 122 k-points) on 16 vCPUs (AMD EPYC), summing to 2.0 min.", "Gaussian-process model of a hybrid's correction to the bands, 3 runs: 1 to 2 s each on 4 vCPUs (Intel Xeon), summing to 4 s.", "HSE06+SOC single point with band energies, 2 runs (20 atoms, 3×3×3 k-mesh, light settings): 75 s (bands at 18 k-points) and 93 s (bands at 14 k-points) on 16 vCPUs (AMD EPYC).", "BoltzTraP2, band interpolation and Boltzmann transport (20 atoms, 7 bands, 386 irreducible k-points): 5 s on 4 vCPUs (Intel Xeon).", "BoltzTraP2, band interpolation and search for valleys (20 atoms, 7 bands, 386 irreducible k-points): 2 s on 4 vCPUs (Intel Xeon).", "Together these used 87 vCPU-minutes."]}}